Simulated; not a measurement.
{"formula": "Ag2ZnSiSe4", "space_group": "I-4", "property": "Seebeck coefficient against doping and temperature", "of": {"carriers": "holes"}, "method": {"name": "Boltzmann equation at a constant relaxation time, on HSE06's bands with spin–orbit coupling, as our own script fitted them to its levels and r²SCAN's", "program": "The DFT code and BoltzTraP2 26.3.1"}, "notes": ["BoltzTraP2 interpolated the bands from 423 k-points that symmetry leaves distinct, and misses further points near the edges by about 2 meV.", "Each mass is that of one parabolic band with as many holes and the same conductivity or Seebeck coefficient.", "The values without an axis are for grains of all orientations side by side.", "While one sign of carrier conducts, the coefficient depends on how the relaxation time changes with energy, and not on its length. The second set of values has scattering in proportion to the density of states, which in doped crystals missed measurements by more, nearly always falling short, and sometimes had the wrong sign.", "Doping only moves the Fermi level in the static crystal's bands, which is crude at 10²¹ per cm³. Phonon drag and polarons are left out, and whether the crystal can be so doped or so heated isn't calculated.", "The remaining notes are on the crystal's structure and ground state.", "r²SCAN puts Cu's and Ag's filled d levels too high, so such a compound's gap is typically 0.6 to 1.1 eV too narrow, and can close."], "caution": "Some of these results are doubtful; see the notes after them.", "values": {"net_doping_per_cm3": [1e+18, 1e+19, 1e+20, 1e+21], "seebeck_coefficient_microvolt_per_K": {"300 K": [575, 383, 225, 102], "600 K": [724, 526, 332, 155], "900 K": [773, 574, 377, 185]}, "seebeck_coefficient_with_scattering_by_density_of_states_microvolt_per_K": {"300 K": [421, 229, 77, 35], "600 K": [583, 386, 201, 80], "900 K": [673, 476, 283, 124]}, "seebeck_coefficient_by_axis_microvolt_per_K": {"a": {"300 K": [596, 403, 237, 105], "600 K": [731, 534, 339, 157], "900 K": [776, 578, 380, 186]}, "c": {"300 K": [537, 347, 199, 92], "600 K": [704, 507, 316, 149], "900 K": [764, 566, 369, 181]}}, "conductivity_over_relaxation_time_1e18_per_ohm_m_s": {"300 K": [0.033, 0.33, 3.0, 24], "600 K": [0.024, 0.24, 2.3, 20], "900 K": [0.019, 0.19, 1.9, 17]}, "conductivity_over_relaxation_time_by_axis_1e18_per_ohm_m_s": {"a": {"300 K": [0.032, 0.32, 3.1, 26], "600 K": [0.025, 0.25, 2.5, 22], "900 K": [0.021, 0.21, 2.0, 19]}, "c": {"300 K": [0.036, 0.35, 2.8, 18], "600 K": [0.02, 0.2, 1.9, 15], "900 K": [0.015, 0.15, 1.5, 13]}}, "fermi_level_below_the_valence_band_top_eV": {"300 K": [-0.09, -0.03, 0.04, 0.14], "600 K": [-0.28, -0.16, -0.04, 0.11], "900 K": [-0.49, -0.31, -0.13, 0.07]}, "conductivity_mass_in_electron_masses": {"300 K": [0.85, 0.87, 0.94, 1.2], "600 K": [1.2, 1.2, 1.2, 1.4], "900 K": [1.5, 1.5, 1.5, 1.7]}, "seebeck_mass_in_electron_masses": {"300 K": [1.9, 2.0, 2.6, 3.7], "600 K": [3.0, 3.0, 3.1, 3.2], "900 K": [2.9, 2.9, 2.9, 2.8]}, "highest_power_factor_over_relaxation_time_1e10_W_per_m_K2_s": {"300 K": 25, "600 K": 48, "900 K": 57}, "doping_at_that_power_factor_per_cm3": {"300 K": 7e+20, "600 K": 8e+20, "900 K": 1e+21}, "seebeck_coefficient_at_that_power_factor_microvolt_per_K": {"300 K": 120, "600 K": 169, "900 K": 185}, "gap_of_these_bands_eV": 1.93}, "structure": {"cell": {"a": 5.981, "c": 10.79}, "sites": [["Ag", "2a", 0, 0, 0], ["Ag", "2c", 0, 0.5, 0.25], ["Zn", "2b", 0, 0, 0.5], ["Si", "2d", 0, 0.5, 0.75], ["Se", "8g", 0.2096, 0.2645, 0.6295]], "relaxed_in": "r²SCAN", "starting_structure": "a calculated one, made by putting other elements into a structure from the Materials Project or the Crystallography Open Database and relaxing it with the learned potential PET-OMat"}, "ground_state": {"method": "r²SCAN", "program": "dft", "energy_above_hull_meV_per_atom": 6, "magnetic_order": "none"}, "notes_on_the_results": {"notes": ["The bands are r²SCAN's, corrected by a fit to HSE06's own levels at 41 k-points. Near the edges the fit misses a point that is left out of it by about 3 meV, on average.", "The bands have a gap of 1.93 eV, against a gap of 1.35 eV in r²SCAN with spin–orbit coupling.", "Within 0.3 eV of their top, the valence bands have maxima at Γ (one valley), at a point near k = (0.58, 0.03, 0) (4 valleys, with one spin, 0.08 eV lower), at a point near k = (0.58, 0.03, 0) (4 valleys, with one spin, 0.10 eV lower) and at Γ (one valley, 0.16 eV lower). Here k is in the reciprocal axes of the conventional cell. Valleys with a barrier of under 15 meV between them count as one. Where the coupling parts the spins, a valley that is named for a point may lie beside it.", "The highest power factor is sought among the dopings of 10¹⁷ to 10²¹ per cm³ that give the coefficient the carriers' own sign, and leave the Fermi level within 0.5 eV of the gap. At 900 K it is still rising at one of those limits."], "on_the_method": {"known_error": "In our only tests with gaps over 1 eV in r²SCAN, on three oxides and TiCoSb, whose gaps reach 2.2 eV, it fell short of all 14 measured coefficients, typically by a third."}}, "run_times": {"this_property": ["r²SCAN+SOC single point with band energies, 6 runs (8 atoms, 4×4×4 k-mesh): from 15 s (bands at 21 k-points) to 48 s (bands at 127 k-points) on 16 vCPUs (AMD EPYC), summing to 3.3 min.", "r²SCAN+SOC single point with band energies, 2 runs (8 atoms, 4×4×4 k-mesh): 26 s (bands at 5 k-points) and 32 s (bands at 4 k-points) on 4 vCPUs (AMD EPYC).", "Gaussian-process model of a hybrid's correction to the bands, 3 runs: 3 s each on 4 vCPUs (AMD EPYC), summing to 9 s.", "HSE06+SOC single point with band energies, 2 runs (8 atoms, 16 k-points, light settings): 2.7 min (bands at 16 k-points) and 3.6 min (bands at 20 k-points) on 16 vCPUs (AMD EPYC).", "BoltzTraP2, band interpolation and Boltzmann transport (8 atoms, 10 bands, 423 irreducible k-points): 18 s on 4 vCPUs (AMD EPYC).", "BoltzTraP2, band interpolation and search for valleys (8 atoms, 10 bands, 423 irreducible k-points): 13 s on 4 vCPUs (AMD EPYC).", "Together these used 2.6 vCPU-hours."]}}